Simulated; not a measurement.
{"capacitor": "A film of polar (Pca2₁) Hf₀.₅Zr₀.₅O₂ (111), 6 cation planes thick, at the polar bulk's lattice, between W-ended WN(0001) electrodes", "model": "It's a periodic stack at 0 K, which starts as one domain with abrupt, coherent interfaces, though the search may move their outermost anions. One slab of the electrode joins the film's top to the next image's bottom, which shorts the capacitor. The cell's area is 45.3 Å², each plane has 4 of the film's cations, and the electrodes are strained onto it. The alloy is one ordered arrangement, with the same composition in every layer, so its gap can differ from a random alloy's. Unless a change is named, the film starts stoichiometric, with each face ending in a whole plane of O, one for each outermost cation. Its polar axis is at about 55° to its normal. Polarisation is counted from the cubic fluorite's, with every O kept between its two planes of cations.", "method": "Plane-wave PAW DFT in VASP 6.6.1 at 520 eV, with 4 irreducible k-points, Gaussian smearing of 0.15 eV and no spin. For each face the learned potential PET-MAD proposed structures, from a basin-hopping search of the registry and the outermost atoms' places, at one orientation of the electrode. Where it found several low ones, they were ranked by three DFT steps each, in a film of 4 cation planes whose middle was held as in the bulk. The whole stack's atoms and its third cell vector were then relaxed in r²SCAN+rVV10, with PET-MAD proposing the steps. Every other method is a single point on that structure. A barrier is the distance from the Fermi level to the film's band edge, extrapolated to its outermost cations along the straight line of the electrostatic potential at its middle's atoms, whose slope is the field. In a polar (001) fluorite that line is fitted with a tail from each face, which falls to 31% a plane, so its field is the one that the middle would have without the faces' distortions. r²SCAN+rVV10's edges are those of a crystal that repeats the film's middle, on a Γ-centred mesh and without spin–orbit coupling. Each other method's edges are those, moved by its difference from r²SCAN+rVV10 in the bulk. r²SCAN+rVV10, PBEsol, LDA and RPBE, whose gaps are too small, are each self-consistent in the whole stack, as is TASK, whose gap is wider. The values with HSE06's edges keep r²SCAN+rVV10's potential and Fermi level in the stack. The polarisation is the Berry phase of the crystal that repeats the middle, and the displacement field adds the electrons' response to the film's field, by PBEsol's optical permittivity. A layer's offset is null where it lacks a fifth or more of the bulk's anions. A contact is a pair within 1.2 times the sum of its covalent radii, and isn't a bond where anions lie between two metals.", "known_errors": "These ideal interfaces miss our marks against measured ones, which are rough, oxidised and full of defects. Our 52 barriers with HSE06's edges are a mean of 0.6 eV (28%) off, counting three that we couldn't calculate as wholly wrong, and their changes between electrodes 0.47 eV (94%), with 71% of signs right. In GaN the Fermi level always came out too near the valence band, by up to 1.2 eV. In our own tests, HSE06 in the whole stack differed from its edges alone by a mean of 0.15 eV, and by up to 0.7 (25%). An electrode twice as thick moved two stacks' barriers by up to 0.07 eV (3%), and Quantum ESPRESSO matched VASP's PBEsol barriers to a mean of 0.01 eV (under 1%). The barriers' changes on switching also miss our mark. Eight are a mean of 0.7 eV (130%) from measured ones, which is worse than guessing no change. SrRuO₃'s screening length on BaTiO₃ is 2.1 and 3.4 times two measured ones. An electrode twice as thick moved two stacks' changes by 0.05 eV (14 and 10%). Faces of nearly the same energy can have very different barriers, and the search can miss a lower one. Between HfO₂, Hf₀.₅Zr₀.₅O₂ and ZrO₂ on one electrode, beyond the usual shift between those films, 30% of the barriers differed by over 0.25 eV (14% of their mean), and the worst by 2.5 eV, which can reverse the change on switching. So such a difference may come from the face that was found, and not from the film or electrode.", "numerical_checks": "The relaxation took 6 DFT points, and left a largest force of 0.024 eV/Å. A single point with spin ended with moments of up to 0.33 µB, on W, and an energy 0.034 eV a cell lower. A finer k-mesh moves PBEsol's barriers by up to 0.016 eV (0.4% of its gap), and the voltage across the film from 0.570 to 0.558 V (by 2%). Spin moves r²SCAN+rVV10's barriers by up to 0.018 eV (0.4% of its gap), and the voltage across the film from 0.629 to 0.622 V (by 1%).", "the_film's_bulk": {"lattice": "stress-free", "atoms_in_its_cell": 12, "that_cell's_r²SCAN+rVV10_edges_A": [5.245, 5.035, 5.057], "angles_deg": [90.0, 90.0, 90.0], "gaps_eV": {"r²SCAN+rVV10": 4.59, "PBEsol": 4.03, "LDA": 3.97, "RPBE": 4.14, "TASK": 5.33, "HSE06": 5.75}, "the_polar_phase's_r²SCAN+rVV10_polarisation_across_the_film_uC_per_cm2": 31.9, "its_PBEsol_optical_permittivity": 5.31}, "the_electrodes": {"crystal": "NiAs-type WN", "face": "W-ended WN(0001)", "r²SCAN+rVV10_bulk_a_b_c_A": [2.826, 2.826, 5.783], "principal_strains_to_fit_the_film_percent": [-2.0, -4.6], "atomic_planes": 9, "atoms_in_its_first_plane": {"W": 7}}, "on_switching": {"about": "The downward state is the upward one inverted. Each polarity has its own lowest interfaces, so these include any change in their bonding or registry, which a real electrode may not follow. The effective screening length is ε₀ times the barrier's change over the displacement field's, and is negative where that bonding outweighs the imperfect screening.", "either_electrode": {"electron_barrier_with_the_polarisation_pointing_away_less_towards_it_eV": {"r²SCAN+rVV10": -0.63, "PBEsol": -0.57, "LDA": -0.57, "RPBE": -0.58, "TASK": -0.67, "the_methods_agree_in_sign": "yes", "PBEsol_on_a_finer_k-mesh": -0.56, "r²SCAN+rVV10_with_spin": -0.62}, "r²SCAN+rVV10_effective_screening_length_A": -0.068}}, "polarised_upwards": {"outcome": "It stays polar, with 122% of the bulk's polarisation across its middle.", "between_the_outermost_cation_planes_A": 14.75, "barriers_at_the_bottom_and_top_eV": {"HSE06's edges on r²SCAN+rVV10's line-up": {"for_electrons": [1.78, 2.41], "for_holes": [3.95, 3.32]}, "r²SCAN+rVV10": {"for_electrons": [1.36, 1.99], "for_holes": [3.21, 2.58]}, "PBEsol": {"for_electrons": [1.14, 1.71], "for_holes": [2.86, 2.29]}, "LDA": {"for_electrons": [1.09, 1.66], "for_holes": [2.86, 2.29]}, "RPBE": {"for_electrons": [1.2, 1.78], "for_holes": [2.91, 2.33]}, "TASK": {"for_electrons": [1.69, 2.36], "for_holes": [3.61, 2.94]}, "PBEsol_on_a_finer_k-mesh": {"for_electrons": [1.15, 1.71], "for_holes": [2.85, 2.29]}, "r²SCAN+rVV10_with_spin": {"for_electrons": [1.35, 1.97], "for_holes": [3.22, 2.6]}}, "upward_field_in_the_film_MV_per_cm": {"r²SCAN+rVV10": 4.3, "PBEsol": 3.9, "LDA": 3.8, "RPBE": 3.9, "TASK": 4.6}, "r²SCAN+rVV10_in_the_middle": {"upward_polarisation_of_its_structure_at_no_field_uC_per_cm2": 38.9, "upward_displacement_field_uC_per_cm2": 40.9, "strain_across_the_film_percent": -0.2}, "r²SCAN+rVV10_cation_planes_from_the_bottom": {"height_A": [0.0, 2.97, 5.92, 8.86, 11.8, 14.75], "cations'_offset_above_their_layer's_anions_A": [0.19, 0.2, 0.2, 0.2, 0.19, 0.23], "that_offset_in_the_bulk_A": [0.17, 0.17, 0.17, 0.17, 0.17, 0.17], "states_at_the_Fermi_level_per_eV_and_cation": [0.038, 0.0021, 0.00011, 0.00042, 0.006, 0.14], "nearest_phase_of_each_layer": ["polar upwards, but distorted", "polar upwards", "polar upwards", "polar upwards", "polar upwards", "polar upwards, but distorted"], "cations'_mean_Bader_charge_e": [2.52, 2.67, 2.67, 2.67, 2.67, 2.41]}, "r²SCAN+rVV10_interfaces": {"bottom": {"outermost_cations_to_the_electrode's_first_plane_A": 2.86, "that_plane's_buckling_A": 0.24, "outermost_non-metals'_heights_beyond_those_cations_A": {"O": [0.66, 0.75, 0.87, 1.21]}, "contacts_from_the_film_to_the_electrode": [{"pair": "O–W", "per_nm2": 15.5, "shortest_and_mean_A": [1.98, 2.2]}, {"pair": "Hf–W", "per_nm2": 15.5, "shortest_and_mean_A": [2.99, 3.39]}, {"pair": "Zr–W", "per_nm2": 17.7, "shortest_and_mean_A": [3.0, 3.43]}], "Bader_charge_of_the_electrode's_nearer_half_e_per_nm2": 2.4, "outermost_non-metals'_mean_Bader_charges_e": {"O": -1.27}, "search": "PET-MAD relaxed 192 structures, and DFT tried 4. In J/m² over the chosen one they had 0.00, 0.31, 0.23, 0.07 in r²SCAN+rVV10, roughly, and 0.00, 0.13, 0.16, 0.20 on PET-MAD."}, "top": {"outermost_cations_to_the_electrode's_first_plane_A": 2.79, "that_plane's_buckling_A": 0.17, "outermost_non-metals'_heights_beyond_those_cations_A": {"O": [-0.48, 0.64, 0.68, 1.2]}, "contacts_from_the_film_to_the_electrode": [{"pair": "O–W", "per_nm2": 11.0, "shortest_and_mean_A": [2.04, 2.16]}, {"pair": "Hf–W", "per_nm2": 15.5, "shortest_and_mean_A": [2.9, 3.27]}, {"pair": "Zr–W", "per_nm2": 17.7, "shortest_and_mean_A": [3.07, 3.45]}], "Bader_charge_of_the_electrode's_nearer_half_e_per_nm2": 0.12, "outermost_non-metals'_mean_Bader_charges_e": {"O": -1.3}, "search": "PET-MAD relaxed 192 structures, and DFT tried 4. In J/m² over the chosen one they had 0.09, 0.09, 0.00, 0.22 in r²SCAN+rVV10, roughly, and -0.06, -0.03, 0.00, 0.01 on PET-MAD."}}, "r²SCAN+rVV10_structure": {"formula": "O48Hf12Zr12W35N28", "cell_A": [[-3.486, 6.227, 0.0], [-7.27, 0.0, 0.0], [0.857, 1.079, 32.243]], "only_these_atoms_are_printed": "those from 0.7 Å inside the outermost cations' planes to 3.7 Å outside", "atoms_x_y_z_A": "W -6.47 0.03 -3.00; W -5.91 2.61 -2.94; W -3.96 0.92 -2.90; W -7.93 4.40 -2.85; W -1.30 1.74 -2.79; W -3.31 3.63 -2.77; W -5.38 5.33 -2.76; O -5.58 1.09 -1.21; O -7.84 4.39 -0.87; O -1.10 1.55 -0.75; O -3.30 4.10 -0.66; O -5.43 5.28 -0.52; Hf -3.51 6.13 -0.12; Zr -7.26 6.18 -0.06; Zr -5.19 3.17 -0.04; Hf -8.97 3.16 0.23; O -3.59 1.95 0.57; O -5.00 5.60 14.14; O -8.54 3.61 14.27; Zr -3.22 4.24 14.61; Hf -6.78 4.52 14.75; Zr -1.10 1.39 14.79; Hf -4.85 1.48 14.86; O -2.96 2.09 15.39; O -5.06 3.54 15.43; O -10.24 6.13 15.95; W -3.00 1.96 17.43; W -5.09 3.69 17.46; W -7.08 5.51 17.52; W -7.71 2.91 17.59; W -5.70 1.04 17.60; W -9.73 4.70 17.60; W -0.97 0.16 17.60"}}, "run_times": ["r²SCAN+rVV10 relaxation of the film's bulk crystal in VASP (12 atoms): 830 s on 32 vCPUs (AMD EPYC).", "r²SCAN+rVV10, PBEsol, LDA, RPBE, TASK band edges of the film's bulk crystal in VASP (12 atoms): 117 s on 32 vCPUs (AMD EPYC).", "HSE06 band edges of the film's bulk crystal in VASP (12 atoms): 3,415 s on 32 vCPUs (AMD EPYC).", "r²SCAN+rVV10 Berry phases and PBEsol optical permittivity of the film's bulk crystal in VASP (12 atoms): 938 s on 32 vCPUs (AMD EPYC).", "r²SCAN+rVV10 relaxation of an electrode's bulk crystal in VASP (4 atoms): 289 s on 16 vCPUs (Intel Xeon).", "search for an interface's structure with the learned potential PET-MAD, 2 runs (99 atoms): 515 to 690 s each on 32 vCPUs (AMD EPYC).", "first relaxation of a capacitor with the learned potential PET-MAD, 8 runs (111 to 135 atoms): 12 to 19 s each on 8 vCPUs (AMD EPYC, Intel Xeon).", "r²SCAN+rVV10 relaxation of a capacitor in VASP, with steps from PET-MAD, 8 runs (111 to 135 atoms): 1,238 to 2,664 s each on 32 vCPUs (AMD EPYC, Intel Xeon).", "r²SCAN+rVV10 single point of a capacitor in VASP, with Bader charges by critic2 (135 atoms): 842 s on 32 vCPUs (AMD EPYC).", "PBEsol, LDA, RPBE single points of a capacitor in VASP (135 atoms): 826 s on 32 vCPUs (AMD EPYC).", "PBEsol single point of a capacitor in VASP (135 atoms): 2,310 s on 32 vCPUs (AMD EPYC).", "r²SCAN+rVV10 single point of a capacitor with spin in VASP (135 atoms): 1,959 s on 32 vCPUs (AMD EPYC).", "TASK single point of a capacitor in VASP (135 atoms): 759 s on 32 vCPUs (AMD EPYC).", "r²SCAN+rVV10 band edges and Berry phase of a crystal that repeats the film's middle in VASP (12 atoms): 551 s on 32 vCPUs (AMD EPYC)."]}